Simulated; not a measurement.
{"formula": "C26H38N6Ni", "space_group": "C2/m", "property": "band gap", "method": {"name": "HSE06, without phonons or spin–orbit coupling, but for the values that name the coupling", "program": "dft", "known_error": "In our tests on crystals of molecules or rare-gas atoms, HSE06's gap was 2 to 4.6 eV narrower than our G₀W₀'s and 3.8 narrower than one measured band gap, though 0.3 above one edge of absorption."}, "structure": {"cell": {"a": 10.996, "b": 12.707, "c": 9.148, "beta": 98.69}, "sites": [["N", "4i", 0.2359, 0, 0.8727], ["N", "8j", 0.0718, 0.2132, 0.0935], ["H", "4i", 0.2765, 0, 0.4107], ["H", "4i", 0.3516, 0, 0.6791], ["H", "4i", 0.4233, 0, 0.2306], ["H", "8j", 0.0063, 0.1234, 0.3351], ["H", "8j", 0.0612, 0.2521, 0.384], ["H", "8j", 0.0949, 0.3817, 0.1174], ["H", "8j", 0.1488, 0.1414, 0.4529], ["H", "8j", 0.1797, 0.0955, 0.1936], ["H", "8j", 0.1645, 0.2924, 0.6606], ["H", "8j", 0.1838, 0.2541, 0.8487], ["H", "8j", 0.2516, 0.3227, 0.281], ["Ni", "2a", 0, 0, 0], ["C", "4g", 0, 0.1486, 0], ["C", "4i", 0.144, 0, 0.9219], ["C", "4i", 0.3746, 0, 0.4497], ["C", "4i", 0.4168, 0, 0.6011], ["C", "4i", 0.4572, 0, 0.3485], ["C", "8j", 0.0451, 0.3175, 0.0593], ["C", "8j", 0.0886, 0.1726, 0.3569], ["C", "8j", 0.1559, 0.1756, 0.2232], ["C", "8j", 0.2286, 0.2577, 0.7503]], "relaxed_in": "r²SCAN+rVV10", "starting_structure": "a measured one from the Crystallography Open Database"}, "values": {"band_gap_eV": 5.16, "gap_type": "direct", "valence_top_at": "Γ", "conduction_bottom_at": "Γ", "least_direct_gap_eV": 5.16, "band_gap_with_spin_orbit_eV": 5.15}, "ground_state": {"method": "r²SCAN+rVV10", "program": "dft", "energy_above_hull_meV_per_atom": 139, "band_gap_eV": 3.68, "magnetic_order": "none"}, "notes_on_the_results": {"notes": ["The gap with spin–orbit coupling is HSE06's, less the 0.01 eV that the coupling takes from the gap in r²SCAN on this structure.", "The remaining notes are on the crystal's structure and ground state.", "Its volume ends 9% smaller than in the measured structure from which it began. The calculation leaves out thermal and zero-point expansion."]}, "run_times": {"this_property": ["HSE06 single point with band energies (71 atoms, 8 k-points, bands at 3 k-points): 19 s on 16 vCPUs (AMD EPYC).", "r²SCAN single point, 2 runs (71 atoms): 6 s (18 k-points) and 22 s (60 k-points) on 16 vCPUs.", "r²SCAN single point with band energies, 2 runs (71 atoms, 18 k-points): 12 s (bands at 21 k-points) and 28 s (bands at 51 k-points) on 16 vCPUs.", "r²SCAN+SOC single point with band energies (71 atoms, 18 k-points, with a search for the band edges over many further k-points): 24 s on 16 vCPUs (Intel Xeon).", "Together these used 30 vCPU-minutes.", "Of these, the runs added for a study of the band edges with spin–orbit coupling (methods run: r²SCAN, r²SCAN+SOC) used 25 vCPU-minutes.", "A calculation may also rest on runs that weren't added for it."]}}